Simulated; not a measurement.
{"formula": "TlTaS3", "space_group": "Pnma", "property": "an insulator's quasiparticle gap, as photoemission measures it", "method": {"name": "G₀W₀, starting from the crystal as relaxed in r²SCAN", "program": "dft", "settings": {"start": "PBE"}, "as_run": ["G₀W₀ from PBE, by the DFT code, on the structure that r²SCAN relaxed in the DFT code, with the screening's full dependence on frequency and without spin–orbit coupling or phonons."], "by_quantity": ["band gap, least direct gap: G₀W₀ from PBE"], "in_general": "One step of many-body perturbation theory corrects a starting functional's band edges for screened exchange and correlation. Excitons, phonons and spin–orbit coupling, which usually lower absorption edges, are left out. Started from r²SCAN it averaged 0.1 eV above 24 simple solids' measured gaps, and started from HSE06 0.3, scattering by 0.2. From r²SCAN, shallow filled d levels left gaps too narrow, by 1.4 eV in CuCl and 0.5 in ZnO, probably partly because our basis is incomplete. The DFT code calculates the quasiparticle levels. Our own scripts extrapolate them in plane waves and k-points, interpolate the corrections onto the crystal's denser bands, and for heavy atoms may estimate spin–orbit coupling from its effect in r²SCAN.", "caveats": ["One step of GW depends on its start. From PBE it usually leaves gaps too narrow, most with shallow filled d levels, or where it more than doubles PBE's gap."]}, "notes": ["G₀W₀ from PBE, by the DFT code, on the structure that r²SCAN relaxed in the DFT code, with the screening's full dependence on frequency and without spin–orbit coupling or phonons."], "caution": "Some of these results are doubtful; see the notes after them.", "values": {"band_gap_by_G₀W₀_from_PBE_in_eV": 1.19, "least_direct_gap_by_G₀W₀_from_PBE_in_eV": 1.21, "excess_of_the_least_direct_gap_over_the_band_gap_by_G₀W₀_from_PBE_in_eV": 0.02}, "structure": {"cell": {"a": 9.34, "b": 3.519, "c": 14.456}, "sites": [["Tl", "4c", 0.0253, 0.25, 0.1726], ["Ta", "4c", 0.3389, 0.25, 0.9305], ["S", "4c", 0.2461, 0.25, 0.7875], ["S", "4c", 0.3082, 0.25, 0.5], ["S", "4c", 0.479, 0.25, 0.0982]], "relaxed_in": "r²SCAN", "starting_structure": "a measured one from the Crystallography Open Database"}, "notes_on_the_results": {"notes": ["Band gap by G₀W₀: 1.19 eV, indirect, from Γ to a point near k = (0.27, 0, 0). At their nearest, the two edges' k-points lie 0.18 Å⁻¹ apart. The least direct gap is 1.21 eV, at a point near k = (0.17, 0, 0). Other k-points, in another valley or along a flat band, lie so near an edge in energy that whether the gap is direct is too close to tell. Taken at face value, the conduction band is 0.05 eV higher at the zone-boundary point k = (0.5, 0, 0.5) than at a point near k = (0.27, 0, 0). Here k is in the reciprocal axes of the conventional cell.", "In PBE, G₀W₀'s two edge states lie 0.54 eV apart. With bare exact exchange in place of PBE's exchange and correlation they would lie 6.1 eV apart, so screening takes back 4.9 eV. The quasiparticles' weights Z are 0.73 at the top and 0.73 at the bottom.", "Convergence: 24 k-points, with the screening and the empty bands cut off at 100 eV, give an unconverged 1.12 eV. Extrapolating the mesh, from 12 and 24 points, changes that by +0.03 eV. Extrapolating the basis, by runs with harder PAW files and cutoffs of up to 260 eV on a coarser mesh, and by a remainder that is fitted to higher cutoffs in small cells, changes it by +0.05 eV. An edge lies between the mesh's points, where the correction is interpolated. The numerical error is about ±0.06 eV, mostly from the basis.", "Spin–orbit coupling changes r²SCAN's gap by under 0.02 eV."], "on_the_method": {"caveats": ["An edge lies between the mesh's points, where the correction is interpolated. The numerical error is about ±0.06 eV, mostly from the basis."], "uncertainty_of_the_calculation": {"band gap": "0.06 eV"}}}, "run_times": {"this_calculation": ["G₀W₀@PBE quasiparticle energies with their ground state, 3 runs (20 atoms): from 5.0 min (3 k-points, 2,419 bands, 165 eV screening cutoff) to 17 min (24 k-points, 1,167 bands, 100 eV screening cutoff) on 16 vCPUs (AMD EPYC), summing to 30 min.", "G₀W₀@PBE quasiparticle energies with their ground state, 2 runs (20 atoms, 3 k-points): 1.8 min (1,167 bands, 100 eV screening cutoff) and 4.3 min (1,293 bands, 105 eV screening cutoff) on 4 vCPUs (AMD EPYC).", "G₀W₀@PBE quasiparticle energies with their ground state (20 atoms, 3 k-points, 4,655 bands, 260 eV screening cutoff): 15 min on 60 vCPUs (AMD EPYC).", "r²SCAN single point with band energies, 2 runs (20 atoms, 60 k-points): 10 s (bands at 3 k-points) and 12 s (bands at 9 k-points) on 4 vCPUs (AMD EPYC).", "r²SCAN+SOC single point with band energies (20 atoms, 32 k-points, with a search for the band edges over many further k-points): 55 s on 16 vCPUs (AMD EPYC).", "Together these used 23 vCPU-hours."]}}